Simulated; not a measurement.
{"compound": "Co(C12H12)", "formula": "C12H12Co", "g_per_mol": 215.2, "ligands_with_charges_guessed_from_their_bond_lengths": {"C12H12": "c1c[cH-]c(CCc2ccc[cH-]2)c1, bound by 10 C"}, "crystal": "The start is a measured structure (at 100 K, Mayer et al., 2008, doi:10.1021/om700941v; COD 4070676). As it's used here, it's in P-3c1 and is made of molecules, with 18 C12H12Co in a primitive cell.", "method": "Plane-wave PAW DFT in VASP 6.6.1, at 520 eV, without spin–orbit coupling. rev-vdW-DF2 relaxed the crystal, with its cell and in its starting symmetry unless a mode at Γ proved clearly unstable, and the free molecule. r²SCAN-D4, r²SCAN+rVV10 and, in all but the dearest crystals, PBE0-D4 are single points on those structures. The compound is taken to stay this crystal and to evaporate whole: melting, other crystal forms, the loss of a ligand and decomposition weren't calculated, so a value doesn't show that it can be sublimed. Each molecule is in a cube that keeps it over 9 Å from its images, with a dipole correction. The crystal's k-mesh is 2×1×1 for its energies, in a primitive cell of 7.4×24.6×24.6 Å, and repeats over at least 10.5 Å for its relaxation. This crystal has no PBE0-D4, as it would probably have taken over 10 hours on the one machine of 32 CPUs that a run has. No larger or smaller molecule was tried in the vapour. Its vibrations weren't calculated, so it has no vapour pressure, and the crystal's stability is untested.", "known_errors": ["In a check against measurements, rev-vdW-DF2 met our marks for enthalpies and temperatures, but missed our mark for changes between like compounds. They're mostly halides, carbonyls, cyclopentadienyls and β-diketonates, with no amide or alkoxide. Some vibrations, single points and gases' shapes were redone after its first scores.", "On 69 measured crystals the enthalpy's mean error was 13% in rev-vdW-DF2, 13% in r²SCAN-D4, 19% in r²SCAN+rVV10 and 11% in PBE0-D4, with biases of +8%, +3%, +17% and +3%. Part of that is the measurements', as two of one compound differ by 13% on average, in the 39 that have several. In rev-vdW-DF2 the change between 92 like pairs was off by 14 kJ/mol (81% of its mean size), with the right sign in 40 of the 53 changes of 10 kJ/mol or more.", "On 29, the kelvins at which a measured pressure is reached were off by 8%, 12%, 8% and 12%, in that order of methods, and the pressures by a mean 1.0, 1.6, 1.0 and 1.7 powers of ten. For the 16 metal-organics, hypothetical packings included, log10 of the calculated pressure over the measured one averaged +1.2, +1.9, +0.1 and +2.4, and 9 M(acac)3's entropies of sublimation were 12 to 20% too high, which r²SCAN+rVV10's high enthalpies offset.", "Hypothetical packings were off by 24% in 25 enthalpies and 15% in 6 temperatures, in rev-vdW-DF2. The worst temperature, ZrBr4's, was off by -44%.", "A second DFT program, our DFT code, repeated 44 early crystals' static energies on the same structures. It differed by a mean 1.5% in r²SCAN+rVV10, but was always lower in rev-vdW-DF2: by 4 to 7% for compounds with carbon, and by up to 18% for halides.", "In small crystals, 680 eV (six tested) or finer grids (five) moved the static energies by 0.6% at most. Another 3 Å on the least vacuum and the mesh's least repeat (eleven) moved them by up to 0.3%, or 2% in SbI3. A larger cell for the vibrations moved six crystals' entropies by up to 1.6%, and their lowest optical modes by up to 7%, but in 39 whose first cell had forces of over 0.04 eV/Å it moved the entropy by up to 6%, and in 17 of those a low mode by 10 to 58%. ", "For a random 30 early molecules of over 35 atoms, a longer search of the gas's shapes, from another seed, gained at most 0.6 kJ/mol (0.3% of the static energy). "], "spin": {"net_unpaired_electrons": "1", "about": "The lowest that was found in r²SCAN, for the molecule in its starting shape. It's held in both phases, with the crystal's molecules parallel.", "others_in_kJ_per_mol_above_it": {"3": 93, "5": 514}}, "sublimation": [{"change": "Co(C12H12), crystal → Co(C12H12), gas", "static_energy_kJ_per_mol": {"rev-vdW-DF2": 97.2, "r²SCAN-D4": 90.1, "r²SCAN+rVV10": 104.0, "range": "13.9 kJ/mol, 14% of their mean size"}, "enthalpy_at_298_K_kJ_per_mol_guessed_as_2RT_less": {"rev-vdW-DF2": 92.3, "r²SCAN-D4": 85.1, "r²SCAN+rVV10": 99.1, "range": "14.0 kJ/mol, 15% of their mean size"}}], "parts_of_the_first_static_energy_kJ_per_mol": {"parting_the_rigid_molecules_in_rev-vdW-DF2": 98.3, "their_relaxing_in_the_gas_in_rev-vdW-DF2": -1.0, "the_D4_term_of_r²SCAN-D4": 54.2}, "in_rev-vdW-DF2": {"mean_bonds_Å": {"measured": {"Co–C": 2.099}, "relaxed_crystal": {"Co–C": 2.087}, "gas": {"Co–C": 2.082}}, "crystal": {"density_g_per_cm3": 1.654, "short_contacts_between_molecules_Å": {"C···H": 2.64, "C···C": 3.47, "H···H": 2.34, "Co···C": 3.97}, "space_group": "P-3c1", "hall_symbol": "-P 3 2\"c", "cell_Å_and_degrees": [24.607, 24.607, 7.414, 90.0, 90.0, 120.0], "fractional_sites": "Co 0.6662 0.1113 0.8138; Co 0.7757 0.0000 0.2500; C 0.6340 0.2116 0.8689; C 0.6995 0.2446 0.7721; C 0.6363 0.0713 0.0728; C 0.5849 0.0412 0.9527; C 0.7474 0.1234 0.6726; C 0.6967 0.1041 0.5512; C 0.6578 0.1380 0.0697; C 0.5758 0.0892 0.8712; C 0.7568 0.1797 0.7609; C 0.6753 0.1492 0.5619; C 0.6187 0.1493 0.9506; C 0.7145 0.1981 0.6853; C 0.9091 0.0327 0.2007; C 0.7677 0.0327 0.9952; C 0.7884 0.0826 0.1208; C 0.8126 0.0109 0.9969; C 0.8449 0.0906 0.2031; C 0.8625 0.0487 0.1197; H 0.6330 0.2442 0.9700; H 0.5971 0.2027 0.7694; H 0.7005 0.2790 0.6739; H 0.7364 0.2717 0.8723; H 0.6562 0.0488 0.1544; H 0.5583 0.9913 0.9228; H 0.7745 0.1002 0.6963; H 0.6775 0.0630 0.4642; H 0.6983 0.1738 0.1433; H 0.5412 0.0816 0.7674; H 0.7909 0.2049 0.8674; H 0.6352 0.1456 0.4892; H 0.9377 0.0697 0.2991; H 0.9420 0.0328 0.0988; H 0.7259 0.0145 0.9112; H 0.7661 0.1103 0.1503; H 0.8083 0.9712 0.9196; H 0.8708 0.1231 0.3123"}, "gas": {"Co(C12H12)": {"search": "The learned potential OrbMol-v2 relaxed 8 shaken starts, with any groups turned, and no other isomer tried. DFT relaxed the shape that it has in the crystal's start, and the potential's lowest. They ended within 0.3 kJ/mol.", "ligand_atoms_at_bonding_distance": "Co has 10 C", "dipole_D_in_r²SCAN": 0.33, "structure_Å": "Co 0.482 0.014 -0.261; C -2.156 -0.793 0.844; C -1.918 0.673 1.364; C 1.417 -1.836 0.122; C 0.865 -1.860 -1.181; C 1.375 1.926 -0.033; C 0.587 1.895 -1.208; C 0.343 -1.556 1.052; C -0.540 -1.564 -1.054; C 0.517 1.564 1.067; C -0.764 1.543 -0.823; C -0.890 -1.443 0.338; C -0.834 1.392 0.597; H -2.628 -1.385 1.646; H -2.880 -0.765 0.013; H -2.874 1.222 1.335; H -1.615 0.633 2.423; H 2.457 -2.011 0.388; H 1.397 -2.053 -2.109; H 2.433 2.166 0.033; H 0.922 2.111 -2.219; H 0.465 -1.439 2.128; H -1.242 -1.466 -1.882; H 0.832 1.454 2.104; H -1.594 1.405 -1.516"}}}, "run_times": ["r²SCAN single point on a molecule, to choose its spin, in VASP, 3 runs (25 atoms): 123 to 961 s each on 16 vCPUs (AMD EPYC).", "rev-vdW-DF2 relaxation of a crystal and its cell in VASP, 3 runs (450 atoms): 9,417 to 15,500 s each on 32 vCPUs (AMD EPYC).", "single points on a crystal, up to r²SCAN+rVV10, in VASP (450 atoms): 9,989 s on 32 vCPUs (Intel Xeon).", "rev-vdW-DF2 single point on a molecule in its crystal's shape, in VASP, 2 runs (25 atoms): 98 to 116 s each on 16 vCPUs (AMD EPYC, Intel Xeon).", "a search of a molecule's shapes, with the learned potential OrbMol-v2 (25 atoms): 33 s on 8 vCPUs (AMD EPYC).", "rev-vdW-DF2 relaxation of a molecule in VASP, 2 runs (25 atoms): 932 to 982 s each on 16 vCPUs (AMD EPYC).", "single points on a molecule, up to r²SCAN+rVV10, in VASP (25 atoms): 381 s on 16 vCPUs (AMD EPYC).", "single points on a molecule, up to PBE0, in VASP (25 atoms): 250 s on 16 vCPUs (AMD EPYC)."]}